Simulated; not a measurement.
{"formula": "Sr2SeS", "space_group": "P4/mmm", "property": "surface energy and band edges", "of": {"face": "(1 0 0)", "termination": "half a plane of SrS, with SrSe at 2.17 Å beneath it as cut"}, "method": {"name": "r²SCAN+rVV10 on a slab, with HSE06 for the band edges that are marked so", "program": "dft", "known_error": "In our tests on ten faces, ionisation energies were on average 0.4 eV off in HSE06 and 0.8 in r²SCAN, and up to 1.1 and 1.7 too low (MgO), and seven faces' affinities 0.3 and 0.4 eV off on average, and up to 0.9 and 1.2; the surface energy is untested."}, "notes": ["The cut leaves half of one plane on each side, and a face that ends in a whole plane can have very different values.", "The cut breaks 7.5 Sr–S (3.07 Å) and 7.5 Sr–Se (3.07 Å) bonds per nm², for the two new faces together.", "The slab is bare and stoichiometric. A learned potential (PET-OMat) chose its cut and starting positions, from which r²SCAN+rVV10 relaxed it, with its middle held. A reconstruction may have been missed.", "The remaining notes are on the crystal's structure and ground state.", "The gap in r²SCAN+rVV10 is typically 20 to 30% too narrow, by our tests."], "caution": "The crystal's structure or ground state is in some doubt; see the notes after the results.", "structure": {"cell": {"a": 4.337, "c": 6.133}, "sites": [["Sr", "1a", 0, 0, 0], ["Sr", "1d", 0.5, 0.5, 0.5], ["Se", "1b", 0, 0, 0.5], ["S", "1c", 0.5, 0.5, 0]], "relaxed_in": "r²SCAN+rVV10", "starting_structure": "a calculated one from the Open Quantum Materials Database", "slab": {"atoms": 48, "thickness_A": 26.0, "surface_cell": {"a": 6.13, "b": 8.67, "gamma": 90.0}}}, "values": {"surface_energy_J_per_m2": 0.8, "ionisation_energy_eV": 4.66, "electron_affinity_eV": 1.96, "ionisation_energy_hse06_eV": 4.96, "electron_affinity_hse06_eV": 1.74, "gap_at_face_eV": 2.7, "tensile_surface_stress_averaged_over_directions_N_per_m": 0.4, "outer_atoms_move_out_from_slab_middle_A": {"Sr": -0.14, "S": -0.17}}, "ground_state": {"method": "r²SCAN+rVV10", "program": "dft", "energy_above_hull_meV_per_atom": 14, "magnetic_order": "none"}, "notes_on_the_results": {"notes": ["Another cut of this face gives 0.79 J/m².", "The remaining notes are on the crystal's structure and ground state.", "Another structure of this formula, one from the Materials Project in space group R-3m, lies 8 meV per atom below the crystal."]}, "run_times": {"this_property": ["The learned potential PET-OMat, first guess at the structure, which DFT may not use (4 atoms): 14 s on 4 vCPUs (AMD EPYC).", "The learned potential PET-OMat, screening and relaxations of candidate slabs, 3 runs (at most 128 atoms): from 24 s (1 face) to 1.7 min (12 faces) on 16 vCPUs (AMD EPYC), summing to 2.7 min.", "r²SCAN+rVV10 relaxation in a fixed cell, 7 runs (cell with vacuum): from 6 s (16 atoms, 16 k-points, 4 steps) to 60 s (48 atoms, 6 k-points, 5 steps) on 16 vCPUs, summing to 2.7 min.", "r²SCAN+rVV10 relaxation in a fixed cell (12 atoms, 16 k-points, cell with vacuum, 4 steps): 27 s on 4 vCPUs (Intel Xeon).", "r²SCAN+rVV10 single point, 11 runs: from 7 s (4 atoms, 128 k-points) to 49 s (32 atoms, 4 k-points, cell with vacuum) on 4 vCPUs (Intel Xeon), summing to 4.7 min.", "r²SCAN+rVV10 single point, 5 runs (cell with vacuum): from 19 s (28 atoms, 16 k-points) to 43 s (48 atoms, 12 k-points) on 16 vCPUs (Intel Xeon), summing to 2.6 min.", "r²SCAN+rVV10 single point with band energies, 4 runs (cell with vacuum): from 14 s (16 atoms, 25 k-points, bands at 23 k-points) to 99 s (48 atoms, 12 k-points, bands at 16 k-points) on 16 vCPUs (Intel Xeon), summing to 3.6 min.", "r²SCAN+rVV10 single point with band energies, 2 runs (4 atoms, bands at 1 k-point): 7 s (72 k-points) and 7 s (64 k-points) on 4 vCPUs (Intel Xeon).", "HSE06 single point with band energies (4 atoms, 72 k-points, bands at 1 k-point): 11 s on 16 vCPUs (AMD EPYC).", "HSE06 single point, 4 runs (cell with vacuum): from 20 s (20 atoms, 4 k-points) to 1.9 min (32 atoms, 4 k-points) on 16 vCPUs (Intel Xeon), summing to 4.2 min.", "Together these used 4.6 vCPU-hours.", "These runs were for 4 cuts of its faces together."]}}